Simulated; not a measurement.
{"formula": "BaDy2O4", "space_group": "Pnma", "property": "infrared spectrum", "method": {"name": "r²SCAN, from the harmonic vibrations at Γ and the Born charges", "program": "our DFT code", "known_error": "In our tests of r²SCAN on 200 measured infrared and Raman lines of 41 crystals, half of the frequencies were within 1.6% and nine in ten within 7%, soft ones worst, but no intensity was compared with a measurement; none of those tests used our PAW files with 4f in the core."}, "notes": ["By symmetry, the optical modes are 14Ag + 7B1g + 14B2g + 7B3g, seen in Raman spectra alone; 13B1u + 6B2u + 13B3u, seen in infrared spectra alone; and 7Au, seen in neither.", "Only a few kinds of bond are examined in naming a mode's motion, so it may also stretch others.", "The lines are at their harmonic, transverse frequencies. Stability away from Γ wasn't calculated. Intensities are areas, averaged over directions and for a mole of the formula as it's written. A relative one has the largest as 100, and is null where symmetry forbids the line. Brackets give the direction of the field that is absorbed. Only the main shares of the kinetic energy are given.", "The remaining notes are on the crystal's structure and ground state.", "Dy is calculated as trivalent, with its 4f electrons held in the core, so their moment and levels are left out. Its PAW file is pslibrary's, regenerated with an added f projector that was set by agreement with VASP.", "The gap in r²SCAN is usually too narrow, but the 4f levels that are left out, above all Pr's and Tb's, can really lie inside a wide gap, and make the real one narrower still."], "caution": "The crystal's structure or ground state is in some doubt; see the notes after the results.", "structure": {"cell": {"a": 10.405, "b": 3.453, "c": 12.108}, "sites": [["Ba", "4c", 0.2471, 0.25, 0.149], ["Dy", "4c", 0.0742, 0.25, 0.389], ["Dy", "4c", 0.0777, 0.25, 0.8908], ["O", "4c", 0.0704, 0.25, 0.5744], ["O", "4c", 0.2902, 0.25, 0.8408], ["O", "4c", 0.3841, 0.25, 0.5181], ["O", "4c", 0.4817, 0.25, 0.2828]], "relaxed_in": "r²SCAN", "starting_structure": "a calculated one from the Materials Project"}, "values": {"infrared_active_lines": 32, "strongest_line_cm-1": 247, "its_intensity_km_per_mol": 1950, "total_intensity_km_per_mol": 5628, "highest_polar_longitudinal_frequency_cm-1": 580, "lines": [{"frequency_cm-1": 50, "symmetry": "Au", "relative_intensity": null, "raman_active": false, "kinetic_energy": "Dy 57%, Ba 37%"}, {"frequency_cm-1": 62, "symmetry": "B1g", "relative_intensity": null, "raman_active": true, "kinetic_energy": "Ba 88%"}, {"frequency_cm-1": 66, "symmetry": "Au", "relative_intensity": null, "raman_active": false, "kinetic_energy": "Dy 79%"}, {"frequency_cm-1": 67, "symmetry": "B2u (∥ b)", "relative_intensity": 0, "raman_active": false, "kinetic_energy": "Dy 53%, Ba 45%"}, {"frequency_cm-1": 68, "symmetry": "B1u (∥ c)", "relative_intensity": 0, "raman_active": false, "kinetic_energy": "Dy 53%, Ba 41%"}, {"frequency_cm-1": 68, "symmetry": "B3g", "relative_intensity": null, "raman_active": true, "kinetic_energy": "Ba 99%"}, {"frequency_cm-1": 68, "symmetry": "Ag", "relative_intensity": null, "raman_active": true, "kinetic_energy": "Dy 68%, Ba 24%"}, {"frequency_cm-1": 73, "symmetry": "B3u (∥ a)", "relative_intensity": 0, "raman_active": false, "kinetic_energy": "Dy 55%, Ba 35%"}, {"frequency_cm-1": 76, "symmetry": "Au", "relative_intensity": null, "raman_active": false, "kinetic_energy": "Dy 50%, Ba 48%"}, {"frequency_cm-1": 76, "symmetry": "B3u (∥ a)", "relative_intensity": 0, "raman_active": false, "kinetic_energy": "Dy 77%"}, {"frequency_cm-1": 78, "symmetry": "B1g", "relative_intensity": null, "raman_active": true, "kinetic_energy": "Dy 96%"}, {"frequency_cm-1": 84, "symmetry": "B3g", "relative_intensity": null, "raman_active": true, "kinetic_energy": "Dy 97%"}, {"frequency_cm-1": 86, "symmetry": "B2u (∥ b)", "relative_intensity": 0, "raman_active": false, "kinetic_energy": "Dy 70%, Ba 27%"}, {"frequency_cm-1": 91, "symmetry": "Ag", "relative_intensity": null, "raman_active": true, "kinetic_energy": "Ba 79%, Dy 20%"}, {"frequency_cm-1": 91, "symmetry": "B2g", "relative_intensity": null, "raman_active": true, "kinetic_energy": "Dy 59%, Ba 39%"}, {"frequency_cm-1": 94, "symmetry": "B3g", "relative_intensity": null, "raman_active": true, "kinetic_energy": "Dy 97%"}, {"frequency_cm-1": 97, "symmetry": "B1u (∥ c)", "relative_intensity": 0, "raman_active": false, "kinetic_energy": "Dy 84%"}, {"frequency_cm-1": 100, "symmetry": "B1g", "relative_intensity": null, "raman_active": true, "kinetic_energy": "Dy 87%"}, {"frequency_cm-1": 101, "symmetry": "B2g", "relative_intensity": null, "raman_active": true, "kinetic_energy": "Dy 50%, Ba 48%"}, {"frequency_cm-1": 113, "symmetry": "Ag", "relative_intensity": null, "raman_active": true, "kinetic_energy": "Ba 53%, Dy 45%"}, {"frequency_cm-1": 119, "symmetry": "B3u (∥ a)", "relative_intensity": 0, "raman_active": false, "kinetic_energy": "Dy 55%, Ba 34%"}, {"frequency_cm-1": 123, "symmetry": "B1u (∥ c)", "relative_intensity": 3, "raman_active": false, "kinetic_energy": "Dy 64%, Ba 24%"}, {"frequency_cm-1": 128, "symmetry": "B2g", "relative_intensity": null, "raman_active": true, "kinetic_energy": "Dy 45%, Ba 39%, O 16%"}, {"frequency_cm-1": 139, "symmetry": "B1u (∥ c)", "relative_intensity": 2, "raman_active": false, "kinetic_energy": "Ba 49%, Dy 43%"}, {"frequency_cm-1": 147, "symmetry": "B3u (∥ a)", "relative_intensity": 7, "raman_active": false, "kinetic_energy": "Ba 64%, Dy 24%"}, {"frequency_cm-1": 152, "symmetry": "Ag", "relative_intensity": null, "raman_active": true, "kinetic_energy": "Dy 91%"}, {"frequency_cm-1": 159, "symmetry": "B2g", "relative_intensity": null, "raman_active": true, "kinetic_energy": "Ba 56%, Dy 39%"}, {"frequency_cm-1": 166, "symmetry": "B2g", "relative_intensity": null, "raman_active": true, "kinetic_energy": "Dy 82%"}, {"frequency_cm-1": 169, "symmetry": "B3u (∥ a)", "relative_intensity": 0, "raman_active": false, "kinetic_energy": "Dy 64%, Ba 25%"}, {"frequency_cm-1": 170, "symmetry": "Ag", "relative_intensity": null, "raman_active": true, "kinetic_energy": "Dy 62%, O 22%, Ba 16%"}, {"frequency_cm-1": 174, "symmetry": "B1u (∥ c)", "relative_intensity": 0, "raman_active": false, "kinetic_energy": "Ba 48%, Dy 41%"}, {"frequency_cm-1": 183, "symmetry": "Ag", "relative_intensity": null, "raman_active": true, "kinetic_energy": "Dy 56%, O 30%"}, {"frequency_cm-1": 185, "symmetry": "B2g", "relative_intensity": null, "raman_active": true, "kinetic_energy": "Dy 87%"}, {"frequency_cm-1": 209, "symmetry": "B2g", "relative_intensity": null, "raman_active": true, "kinetic_energy": "O 79%, Dy 18%"}, {"frequency_cm-1": 210, "symmetry": "B1u (∥ c)", "relative_intensity": 0, "raman_active": false, "kinetic_energy": "O 94%"}, {"frequency_cm-1": 230, "symmetry": "B3u (∥ a)", "relative_intensity": 12, "raman_active": false, "kinetic_energy": "O 78%, Dy 18%"}, {"frequency_cm-1": 234, "symmetry": "Ag", "relative_intensity": null, "raman_active": true, "kinetic_energy": "O 69%, Dy 26%"}, {"frequency_cm-1": 242, "symmetry": "B3u (∥ a)", "relative_intensity": 3, "raman_active": false, "kinetic_energy": "O 84%, Dy 15%"}, {"frequency_cm-1": 247, "symmetry": "B2u (∥ b)", "relative_intensity": 100, "raman_active": false, "kinetic_energy": "O 88%", "motion": "stretches Dy–O"}, {"frequency_cm-1": 259, "symmetry": "B1u (∥ c)", "relative_intensity": 69, "raman_active": false, "kinetic_energy": "O 82%, Dy 18%"}, {"frequency_cm-1": 261, "symmetry": "Au", "relative_intensity": null, "raman_active": false, "kinetic_energy": "O 93%", "motion": "stretches Dy–O"}, {"frequency_cm-1": 269, "symmetry": "Au", "relative_intensity": null, "raman_active": false, "kinetic_energy": "O 93%", "motion": "stretches Dy–O"}, {"frequency_cm-1": 270, "symmetry": "Ag", "relative_intensity": null, "raman_active": true, "kinetic_energy": "O 71%, Dy 25%"}, {"frequency_cm-1": 277, "symmetry": "B3u (∥ a)", "relative_intensity": 60, "raman_active": false, "kinetic_energy": "O 90%", "motion": "stretches Dy–O"}, {"frequency_cm-1": 277, "symmetry": "B1u (∥ c)", "relative_intensity": 0, "raman_active": false, "kinetic_energy": "O 87%", "motion": "stretches Dy–O"}, {"frequency_cm-1": 283, "symmetry": "B2u (∥ b)", "relative_intensity": 0, "raman_active": false, "kinetic_energy": "O 97%", "motion": "stretches Dy–O"}, {"frequency_cm-1": 285, "symmetry": "B1g", "relative_intensity": null, "raman_active": true, "kinetic_energy": "O 96%", "motion": "stretches Dy–O"}, {"frequency_cm-1": 293, "symmetry": "B3g", "relative_intensity": null, "raman_active": true, "kinetic_energy": "O 97%", "motion": "stretches Dy–O"}, {"frequency_cm-1": 309, "symmetry": "B2g", "relative_intensity": null, "raman_active": true, "kinetic_energy": "O 95%", "motion": "stretches Dy–O"}, {"frequency_cm-1": 317, "symmetry": "B3g", "relative_intensity": null, "raman_active": true, "kinetic_energy": "O 98%", "motion": "stretches Dy–O"}, {"frequency_cm-1": 321, "symmetry": "Ag", "relative_intensity": null, "raman_active": true, "kinetic_energy": "O 99%", "motion": "stretches Dy–O"}, {"frequency_cm-1": 322, "symmetry": "B1g", "relative_intensity": null, "raman_active": true, "kinetic_energy": "O 99%", "motion": "stretches Dy–O"}, {"frequency_cm-1": 326, "symmetry": "B3u (∥ a)", "relative_intensity": 0, "raman_active": false, "kinetic_energy": "O 94%", "motion": "stretches Dy–O"}, {"frequency_cm-1": 329, "symmetry": "B2g", "relative_intensity": null, "raman_active": true, "kinetic_energy": "O 96%", "motion": "stretches Dy–O"}, {"frequency_cm-1": 340, "symmetry": "Au", "relative_intensity": null, "raman_active": false, "kinetic_energy": "O 100%", "motion": "stretches Dy–O"}, {"frequency_cm-1": 342, "symmetry": "B2u (∥ b)", "relative_intensity": 0, "raman_active": false, "kinetic_energy": "O 100%", "motion": "stretches Dy–O"}, {"frequency_cm-1": 355, "symmetry": "Ag", "relative_intensity": null, "raman_active": true, "kinetic_energy": "O 97%", "motion": "stretches Dy–O"}, {"frequency_cm-1": 358, "symmetry": "B1u (∥ c)", "relative_intensity": 0, "raman_active": false, "kinetic_energy": "O 95%", "motion": "stretches Dy–O"}, {"frequency_cm-1": 371, "symmetry": "B3g", "relative_intensity": null, "raman_active": true, "kinetic_energy": "O 100%", "motion": "stretches Dy–O"}, {"frequency_cm-1": 372, "symmetry": "B1g", "relative_intensity": null, "raman_active": true, "kinetic_energy": "O 100%", "motion": "stretches Dy–O"}, {"frequency_cm-1": 376, "symmetry": "B1u (∥ c)", "relative_intensity": 17, "raman_active": false, "kinetic_energy": "O 98%", "motion": "stretches Dy–O"}, {"frequency_cm-1": 378, "symmetry": "B2g", "relative_intensity": null, "raman_active": true, "kinetic_energy": "O 96%", "motion": "stretches Dy–O"}, {"frequency_cm-1": 383, "symmetry": "B2u (∥ b)", "relative_intensity": 3, "raman_active": false, "kinetic_energy": "O 99%", "motion": "stretches Dy–O"}, {"frequency_cm-1": 384, "symmetry": "Au", "relative_intensity": null, "raman_active": false, "kinetic_energy": "O 99%", "motion": "stretches Dy–O"}, {"frequency_cm-1": 386, "symmetry": "B3g", "relative_intensity": null, "raman_active": true, "kinetic_energy": "O 99%", "motion": "stretches Dy–O"}, {"frequency_cm-1": 387, "symmetry": "B1g", "relative_intensity": null, "raman_active": true, "kinetic_energy": "O 99%", "motion": "stretches Dy–O"}, {"frequency_cm-1": 408, "symmetry": "Ag", "relative_intensity": null, "raman_active": true, "kinetic_energy": "O 99%", "motion": "stretches Dy–O"}, {"frequency_cm-1": 418, "symmetry": "B3u (∥ a)", "relative_intensity": 8, "raman_active": false, "kinetic_energy": "O 98%", "motion": "stretches Dy–O"}, {"frequency_cm-1": 424, "symmetry": "B2g", "relative_intensity": null, "raman_active": true, "kinetic_energy": "O 99%", "motion": "stretches Dy–O"}, {"frequency_cm-1": 428, "symmetry": "Ag", "relative_intensity": null, "raman_active": true, "kinetic_energy": "O 99%", "motion": "stretches Dy–O"}, {"frequency_cm-1": 457, "symmetry": "B3u (∥ a)", "relative_intensity": 0, "raman_active": false, "kinetic_energy": "O 95%", "motion": "stretches Dy–O"}, {"frequency_cm-1": 465, "symmetry": "B1u (∥ c)", "relative_intensity": 1, "raman_active": false, "kinetic_energy": "O 93%"}, {"frequency_cm-1": 475, "symmetry": "B2g", "relative_intensity": null, "raman_active": true, "kinetic_energy": "O 96%", "motion": "stretches Dy–O"}, {"frequency_cm-1": 479, "symmetry": "Ag", "relative_intensity": null, "raman_active": true, "kinetic_energy": "O 100%", "motion": "stretches Dy–O"}, {"frequency_cm-1": 537, "symmetry": "B3u (∥ a)", "relative_intensity": 0, "raman_active": false, "kinetic_energy": "O 93%", "motion": "stretches Dy–O"}, {"frequency_cm-1": 538, "symmetry": "B1u (∥ c)", "relative_intensity": 0, "raman_active": false, "kinetic_energy": "O 98%", "motion": "stretches Dy–O"}, {"frequency_cm-1": 542, "symmetry": "B2g", "relative_intensity": null, "raman_active": true, "kinetic_energy": "O 97%", "motion": "stretches Dy–O"}, {"frequency_cm-1": 569, "symmetry": "B3u (∥ a)", "relative_intensity": 0, "raman_active": false, "kinetic_energy": "O 100%", "motion": "stretches Dy–O"}, {"frequency_cm-1": 572, "symmetry": "B1u (∥ c)", "relative_intensity": 0, "raman_active": false, "kinetic_energy": "O 97%", "motion": "stretches Dy–O"}, {"frequency_cm-1": 574, "symmetry": "B2g", "relative_intensity": null, "raman_active": true, "kinetic_energy": "O 97%", "motion": "stretches Dy–O"}, {"frequency_cm-1": 578, "symmetry": "Ag", "relative_intensity": null, "raman_active": true, "kinetic_energy": "O 98%", "motion": "stretches Dy–O"}]}, "ground_state": {"method": "r²SCAN", "program": "our DFT code", "energy_above_hull_meV_per_atom": 0, "magnetic_order_without_4f_moments": "none"}, "notes_on_the_results": {"notes": ["The Born charges, as means over directions and each element's atoms, are 2.68 for Ba, 3.82 for Dy and −2.58 for O. A line's dipole needn't follow from the mean Born charges, since their principal values run from −3.14 to −2.03 for O.", "The remaining notes are on the crystal's structure and ground state.", "Learned potentials relaxed some other structures of this formula and put them higher, and DFT didn't calculate them, so one may still be lower."]}, "run_times": {"this_property": ["Our DFT code, r²SCAN DFPT Γ-point phonons, permittivity and Born charges with their ground state (28 atoms, 24 k-points, 24-point k-mesh for the field's response in a reduced basis): 11 min on 16 vCPUs (AMD EPYC)."]}}